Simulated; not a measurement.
{"formula": "Ba3Ho2P4S16", "space_group": "Pbcn", "property": "the gap in a hybrid whose share of exact exchange follows the crystal's screening", "method": {"name": "a dielectric-dependent hybrid, starting from the crystal as relaxed in r²SCAN", "program": "dft", "run_in": "DD-r²SCANH", "in_general": "DD-r²SCANH is r²SCAN with a share 1/ε∞ of exact exchange at every range. Elements beyond Ni bring spin–orbit coupling, except beside some lanthanides. Zero-point motion, narrowing wide gaps by up to 1 eV, is omitted. Allowing for both, over 39 solids (Riemelmoser et al., 2026, Nat. Commun. 17, 8323) its mean error was 0.1 eV for gaps under 4.5 eV and 0.4 above. HSE06 rivals it only below 2 eV. The DFT code gives the permittivity and the levels, and our own scripts find the band edges among them.", "caveats": ["This hybrid has no fitted number, but its authors chose r²SCAN as its base by agreement with measured band gaps, and this crystal may have been among those compared.", "Our PAW files hold the 4f electrons of Ho in the core, as those of a trivalent ion, so its 4f moments and levels are left out unless a method treats that shell by name."]}, "notes": ["The DFT code calculated the crystal as relaxed in r²SCAN, with no atom moved, in the dielectric-dependent hybrid DD-r²SCANH, which here is r²SCAN with 21.1% exact exchange at every range.", "The 4f electrons of Ho are held in the core, so this is the gap between the other bands, and any 4f level inside it is missed. The hybrid's stated error wasn't measured on such crystals.", "The DFT code can't include spin–orbit coupling with that core."], "structure": {"cell": {"a": 19.261, "b": 10.336, "c": 12.676}, "sites": [["Ba", "4c", 0, 0.1171, 0.25], ["Ba", "8d", 0.227, 0.2104, 0.6085], ["Ho", "8d", 0.0732, 0.3721, 0.8874], ["P", "8d", 0.1023, 0.4952, 0.1399], ["P", "8d", 0.131, 0.0638, 0.9514], ["S", "8d", 0.0163, 0.388, 0.0988], ["S", "8d", 0.0321, 0.1209, 0.915], ["S", "8d", 0.0683, 0.3207, 0.6701], ["S", "8d", 0.1471, 0.0705, 0.1123], ["S", "8d", 0.15, 0.1142, 0.3939], ["S", "8d", 0.1515, 0.434, 0.2697], ["S", "8d", 0.1669, 0.4951, 0.514], ["S", "8d", 0.1912, 0.2097, 0.8857]], "relaxed_in": "r²SCAN", "starting_structure": "a measured one from the Crystallography Open Database"}, "values": {"band_gap_by_DD-r²SCANH_in_eV": 4.09, "excess_of_the_least_direct_gap_over_the_band_gap_by_DD-r²SCANH_in_eV": 0.02, "electronic_permittivity_by_r²SCAN": 4.74}, "notes_on_the_results": {"notes": ["That share is the inverse of the electronic permittivity, which by perturbation theory in r²SCAN is 4.74, the mean of the principal values 4.59, 4.74 and 4.89.", "Band gap in DD-r²SCANH, without spin–orbit coupling: 4.09 eV, indirect, from Γ to a point near k = (0.02, 0.27, 0.26). At their nearest, the two edges' k-points lie 0.21 Å⁻¹ apart. The least direct gap is 4.11 eV, at a point near k = (0, 0, 0.17). Here k is in the reciprocal axes of the conventional cell."]}, "run_times": {"this_calculation": ["r²SCAN DFPT permittivity and Born charges with their ground state (100 atoms, 8 k-points, 48-point k-mesh for the field's response in a reduced basis): 29 min on 32 vCPUs (AMD EPYC).", "r²SCAN-based global hybrid single point with band energies (100 atoms, 2 k-points, bands at 2 k-points): 2.9 h on 32 vCPUs (Intel Xeon).", "Together these used 109 vCPU-hours."]}}